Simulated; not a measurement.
{"formula": "Li2O", "space_group": "Fm-3m", "property": "the elastic constants, and the bulk, shear and Young's moduli", "method": {"name": "small strains, starting from the crystal as relaxed in revPBE+D3", "program": "our DFT code", "run_in": "revPBE+D3", "as_run": ["Our DFT code strained the relaxed crystal, in revPBE+D3."], "in_general": "The cell is strained slightly along each independent direction, its atoms are relaxed, and the elastic constants are read from the stresses, in the ground state's own method and magnetic order. The moduli are Hill's means for a dense polycrystal at 0 K. They say how a perfect crystal gives at first, and nothing of when it yields or breaks. Our DFT code, VASP or ABINIT gives the forces and stresses, and our own scripts fit the constants to them. Outside our DFT code they also relax the atoms, and they correct VASP's stress for its cutoff."}, "notes": ["Our DFT code strained the relaxed crystal, in revPBE+D3."], "values": {"bulk_modulus_in_GPa": 93, "shear_modulus_in_GPa": 83, "Young's_modulus_in_GPa": 192}, "structure": {"cell": {"a": 4.479}, "sites": [["Li", "8c", 0.25, 0.25, 0.25], ["O", "4a", 0, 0, 0]], "relaxed_in": "revPBE+D3", "starting_structure": "a measured one from the Crystallography Open Database"}, "notes_on_the_results": {"notes": ["Elastic constants in GPa (atoms relaxed under strains of about 1%): C₁₁ = 223, C₁₂ = 27.6, C₄₄ = 75.0.", "A polycrystal, by Hill's mean: bulk modulus 92.6 GPa, shear modulus 83.3 GPa, Young's modulus 192 GPa, Poisson's ratio 0.15."]}, "run_times": {"this_calculation": ["Our DFT code, revPBE+D3 relaxation in a fixed cell for the elastic constants, 2 runs (3 atoms, 9×9×9 k-mesh, 3 steps): 2 s each on 4 vCPUs (Intel Xeon)."]}}